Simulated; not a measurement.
{"formula": "Ag3Au3Al2", "space_group": "P-62m", "property": "orbital make-up of the electronic states", "method": {"name": "r²SCAN, with Löwdin's projections of the states", "program": "our DFT code", "known_error": "In our tests on 61 crystals, our DFT code and VASP agreed within 0.05 eV on a centre and 1 point on a share nine times in ten, but another choice of orbitals often changes a share by 10 to 60% of itself, and typically moves a centre by 0.1 eV, or by 0.3 for an early metal's d and 0.7 for a metal's p."}, "notes": ["Our DFT code projects the states on free atoms' orbitals, made orthogonal by Löwdin's method, and our own script averages over energy, so counts and shares are approximate.", "A shell's centre is the mean energy of the middle 80% of its filled states, over all its element's atoms, and its marks are the means around their 10% and 90% points. Its count includes its share of the bonds, so a formally empty shell has one too.", "Energies are from the Fermi level, and states are counted down to −12 eV, or −17 for Al 3p. A shell may have gaps between its marks, so its centre is a mean and needn't be a level. Weight in a distant band can pull a mark far out, and the centre too.", "Densities of states are of both spins, and are converged to about 5%, except beside narrow peaks and in dips. Those at the Fermi level are averaged over about 0.1 eV, so beside a steep edge they take in its tail.", "These states are calculated without spin–orbit coupling, which would split Au 5d."], "caution": "Some of these results are doubtful; see the notes after them.", "values": {"filled_shells": {"Ag 4d": {"electrons_per_atom": 9.9, "centre_eV": -4.83, "lower_mark_eV": -6.3, "upper_mark_eV": -3.6}, "Au 5d": {"electrons_per_atom": 9.7, "centre_eV": -5.43, "lower_mark_eV": -7.0, "upper_mark_eV": -3.6}, "Al 3p": {"electrons_per_atom": 2.6, "centre_eV": -4.3, "lower_mark_eV": -8.1, "upper_mark_eV": -0.7}}, "states_at_the_fermi_level_per_eV_per_atom": 0.23, "mean_states_per_eV_per_atom_in_ranges_from_the_fermi_level": {"−1.5 to 0 eV": 0.27, "−0.3 to 0 eV": 0.23, "0 to 0.3 eV": 0.22, "0 to 1.5 eV": 0.21}, "shares_at_the_fermi_level_percent": {"Al 3p": 31, "Au 5d": 11, "Ag 4d": 5, "the rest": 53}, "states_at_the_fermi_level_per_eV_per_atom_of_its_element": {"Ag 4d": 0.032, "Au 5d": 0.068, "Al 3p": 0.28}}, "structure": {"cell": {"a": 7.334, "c": 2.899}, "sites": [["Ag", "3f", 0.231, 0, 0], ["Au", "3g", 0.5996, 0, 0.5], ["Al", "2c", "1/3", "2/3", 0]], "relaxed_in": "r²SCAN", "starting_structure": "a calculated one from the Alexandria database"}, "ground_state": {"method": "r²SCAN", "program": "our DFT code", "energy_above_hull_meV_per_atom": 6, "magnetic_order": "none"}, "notes_on_the_results": {"notes": ["Within 1.5 eV of the Fermi level the density of states, per eV and atom and averaged over about 0.1 eV, is highest (0.34) at the lower end of that range. Within 1.5 eV of the Fermi level it is lowest (0.19) at +0.70 eV.", "The rest of the states lies in shells that aren't named, such as most elements' outer s, or in no orbital, as between the atoms. At the Fermi level it is so large that the named shells are a poor description. Most metals' empty p shells aren't projected on, so their neighbours' counts and shares take in part of that weight."]}, "run_times": {"this_property": ["Our DFT code, r²SCAN single point with density of states (8 atoms, 432 k-points, 2,783-point k-mesh for the density of states): 56 s on 4 vCPUs (AMD EPYC)."]}}